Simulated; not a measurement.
{"formula": "Hf3Cu", "space_group": "P4/mmm", "property": "optical response and colour of a metal", "method": {"name": "r²SCAN", "program": "dft", "known_error": "In our tests on 21 metals, its reflectance near 633 nm missed the measured one by 4 percentage points in the median, but by 19 to 28 in copper, TiN and AuAl₂, and in an earlier test by 38 in VN."}, "notes": ["The spectrum is that of independent particles, without local fields or spin–orbit coupling. The free electrons' damping isn't calculated, but taken as 0.1 eV. The transitions between bands are smeared by 0.1 eV, and their lifetimes, which would smooth peaks and dips, are left out.", "A reflectance is a flat surface's at normal incidence, and the colour is that of its mirror reflection in daylight. They and ε are means over polarisations. The film is free-standing and has that mean ε, and the sunlight is AM1.5G. The sphere is far smaller than the wavelength, and a value for a range is a mean over photon energy.", "r²SCAN puts the filled d bands of Cu too high, so any transitions from them begin too low, in a true metal by some tenths of an eV.", "The lowest plasmon is taken as the first energy at which ε₁ rises through zero with an ε₂ under 2, or under 5 if that zero is sharp. The strongest peak of energy loss can lie far higher. Over 8 eV ε₁ often grazes zero, so the plasmon can be many eV wide, and another zero could have counted. Its energy hasn't been tested against measurement."], "structure": {"cell": {"a": 3.147, "c": 7.848}, "sites": [["Hf", "1a", 0, 0, 0], ["Hf", "2h", 0.5, 0.5, 0.2791], ["Cu", "1b", 0, 0, 0.5]], "relaxed_in": "r²SCAN", "starting_structure": "a calculated one from the Alexandria database"}, "values": {"unscreened_plasma_energy_of_free_electrons_eV": 3.06, "least_unscreened_plasma_energy_over_polarisations_eV": 2.44, "polarisation_of_plasmon_and_onset": "across c", "lowest_plasmon_eV": 8.83, "interband_onset_eV": null, "reflectance_percent": {"450 nm": 49, "550 nm": 60, "633 nm": 59, "650 nm": 59}, "permittivity_at_633_nm": {"ε1": -4.1, "ε2": 23}, "interband_ε2": {"0.5 eV": 86, "0.75 eV": 49, "1 eV": 44, "1.25 eV": 36, "1.5 eV": 34, "2 eV": 22, "3 eV": 12, "5 eV": 8.5}, "plasmonic_quality_−ε1/ε2_at_633_nm": 0.18, "colour_CIELAB": {"L*": 81, "a*": -4, "b*": 9, "C*": 10}, "sunlight_absorbed_by_an_opaque_piece_percent": 39, "daylight_through_a_10_nm_film_percent": 23, "width_of_hyperbolic_range_eV": 0.0, "absorption_of_a_small_sphere_in_water_um2_per_um3": {"400 to 700 nm": 17, "700 to 1350 nm": 4.4}, "mean_interband_ε2_from_800_to_2500_nm": 46}, "ground_state": {"method": "r²SCAN", "program": "dft", "energy_above_hull_meV_per_atom": 41, "magnetic_order": "none"}, "notes_on_the_results": {"notes": ["The free electrons' plasma energy is 3.06 eV (3.3 across c and 2.4 along c). The plasmon is given for light polarised across c, where the crystal conducts best. That polarisation's ε₁ first rises through zero at 2.90 eV, but with an ε₂ of 12 that is too damped to count as a plasmon. The lowest zero that is sharp, or has little loss, is the plasmon at 8.83 eV.", "For light polarised across c, the ε₂ of the transitions between bands is already over 1 at 0.3 eV, the lowest energy that is looked at, so no onset is given. A clear window, in which it stays under 1 just above the plasmon, is looked for only where the plasmon lies under 5 eV.", "At 633 nm, depending on the polarisation, it reflects 57% across c and 64% along c, a contrast of 7 points.", "The absorption of a small sphere of it in water has no strong, clear peak between 0.5 and 5 eV, but rises to 57 μm² per μm³ by 5 eV. The sphere's plasmon needs ε₁ near −3.5 and a small ε₂.", "From 0.71 eV to 1.36 eV, ε₁ is negative for one polarisation and positive for another, and that is the widest of several such stretches. But to count as hyperbolic it has to be larger in size than ε₂ in both, and no such range is 0.05 eV wide. Within that stretch it comes nearest at 1.01 eV, where ε is −7.2 + 42i across c and 9.0 + 51i along c."]}, "run_times": {"this_property": ["r²SCAN single point with independent-particle optics (4 atoms, 768 k-points, 192-point k-mesh for the optics, 89 bands, k·p interpolation between the k-points): 52 s on 4 vCPUs (Intel Xeon)."]}}